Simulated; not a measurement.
{"series": "A molecule breaks one of a surface atom's bonds (the proton's relay: none; the surface: Si(111), with one H on each top Si atom; the site: 1; the bond: to *Si (a back bond); the atom's end groups: (OH); the atom's bonds to the solid: 3)", "what_changes": "the etchant", "about": "These values are gathered from the members' own records, and the series may have further members that aren't given here. A pair of members is compared in the methods that have both. The methods disagree on it if two put it in opposite orders, each by more than any stated margin, and it's otherwise too close to tell if one is within that margin. Signs are counted likewise. A percentage is null where the mean size is within the margin. Agreement between methods doesn't show that they're right.", "quantities": [{"quantity": "the barrier from the lowest earlier minimum on the surface to the saddle, in eV", "methods_and_checks": [{"for": ["HF", "H₂O"], "about": "Plane-wave PAW DFT on slabs in VASP 6.6.1, with no zero-point terms. A learned potential proposed the structures, r²SCAN+rVV10 converged them, and any other method is a single point on those. Where 17 saddles from the same search were set against experiments, mostly for small molecules on silicon and metals, r²SCAN+rVV10's energy from the gas was off by 0.38 eV on average (70% of their mean size), and too low in 16. Against seven measured activation energies of eliminations from silanes, halodisilanes and germanes in the gas, r²SCAN+rVV10 with zero-point terms was off by 0.18 eV on average (8%), and missed our mark on the changes between like reactions (0.28 eV off, or about 100% of their mean size). On those molecules ωB97M-V (7%) and CCSD(T) (5%) met our marks. The highest step of one atom's removal didn't predict the measured activation energies of eight whole etches of Si and SiO₂, and missed our mark. Three of those, all by halogens or their atoms, had a stage for which no path to a stable product was found, and the other five were off by 0.8 eV on average (about 80%). These checks, and any counts of repeated searches, are from calculations in our DFT code, another code. The quickest 26 of 28 steps that were searched afresh in both codes had the same sort of outcome, though in one a search found only a part of the path. Their r²SCAN+rVV10 barriers and other energies differed by a mean 0.018 eV (under 2%), and by at most 0.05 eV but for two reaction energies (0.13 and 0.28 eV), whose searches probably found different products. The other 2 weren't compared. RPBE has no dispersion term, so can put a state that dispersion binds, as it does a large adsorbed molecule, far too high. The methods' agreement is therefore also counted without it. A value “on a cluster” is a hybrid's on the slab, corrected to the named method on a cluster that is cut from it, and so isn't independent of that hybrid's."}, {"for": ["H₂O₂"], "about": "Plane-wave PAW DFT on slabs in VASP 6.6.1, with no zero-point terms. A learned potential proposed the structures, r²SCAN+rVV10 converged them, and any other method is a single point on those. Where 17 saddles from the same search were set against experiments, mostly for small molecules on silicon and metals, r²SCAN+rVV10's energy from the gas was off by 0.38 eV on average (70% of their mean size), and too low in 16. Against seven measured activation energies of eliminations from silanes, halodisilanes and germanes in the gas, r²SCAN+rVV10 with zero-point terms was off by 0.18 eV on average (8%), and missed our mark on the changes between like reactions (0.28 eV off, or about 100% of their mean size). On those molecules ωB97M-V (7%) and CCSD(T) (5%) met our marks. The highest step of one atom's removal didn't predict the measured activation energies of eight whole etches of Si and SiO₂, and missed our mark. Three of those, all by halogens or their atoms, had a stage for which no path to a stable product was found, and the other five were off by 0.8 eV on average (about 80%). These checks, and any counts of repeated searches, are from calculations in our DFT code, another code. The quickest 26 of 28 steps that were searched afresh in both codes had the same sort of outcome, though in one a search found only a part of the path. Their r²SCAN+rVV10 barriers and other energies differed by a mean 0.018 eV (under 2%), and by at most 0.05 eV but for two reaction energies (0.13 and 0.28 eV), whose searches probably found different products. The other 2 weren't compared. RPBE has no dispersion term, so can put a state that dispersion binds, as it does a large adsorbed molecule, far too high. The methods' agreement is therefore also counted without it."}], "members": [{"member": "HF", "r²SCAN+rVV10": 1.84, "CCSD(T) on a cluster": 2.22, "HSE06-D3(BJ)": 2.09, "rev-vdW-DF2": 1.77, "RPBE": 2.01, "ωB97M-V on a cluster": 2.07}, {"member": "H₂O", "r²SCAN+rVV10": 1.95, "CCSD(T) on a cluster": 2.18, "HSE06-D3(BJ)": 2.07, "rev-vdW-DF2": 1.94, "RPBE": 2.21, "ωB97M-V on a cluster": 2.05}, {"member": "H₂O₂", "note": "No path was found. A search for the etchant's first reaction there has a record of its own."}], "agreement": {"margin": 0.03, "all methods but CCSD(T) on a cluster and RPBE and ωB97M-V on a cluster": {"on_each_member's_sign": {"agree": 2, "disagree": 0}, "on_each_pair's_order": {"agree": 0, "disagree": 0, "too_close_to_tell": 1}}, "all methods": {"on_each_member's_sign": {"agree": 2, "disagree": 0}, "on_each_pair's_order": {"agree": 0, "disagree": 1}}, "HSE06-D3(BJ) against r²SCAN+rVV10": {"on_each_member's_sign": {"agree": 2, "disagree": 0}, "on_each_pair's_order": {"agree": 0, "disagree": 0, "too_close_to_tell": 1}, "mean_difference": 0.185, "mean_absolute_difference_as_percent_of_the_mean_size": 9.8, "mean_absolute_difference_in_changes_between_members_as_percent_of_their_mean_size": 118.2}, "rev-vdW-DF2 against r²SCAN+rVV10": {"on_each_member's_sign": {"agree": 2, "disagree": 0}, "on_each_pair's_order": {"agree": 1, "disagree": 0}, "mean_difference": -0.04, "mean_absolute_difference_as_percent_of_the_mean_size": 2.1, "mean_absolute_difference_in_changes_between_members_as_percent_of_their_mean_size": 54.5}, "CCSD(T) on a cluster against r²SCAN+rVV10": {"on_each_member's_sign": {"agree": 2, "disagree": 0}, "on_each_pair's_order": {"agree": 0, "disagree": 1}, "mean_difference": 0.305, "mean_absolute_difference_as_percent_of_the_mean_size": 16.1, "mean_absolute_difference_in_changes_between_members_as_percent_of_their_mean_size": 136.4}, "RPBE against r²SCAN+rVV10": {"on_each_member's_sign": {"agree": 2, "disagree": 0}, "on_each_pair's_order": {"agree": 1, "disagree": 0}, "mean_difference": 0.215, "mean_absolute_difference_as_percent_of_the_mean_size": 11.3, "mean_absolute_difference_in_changes_between_members_as_percent_of_their_mean_size": 81.8}, "ωB97M-V on a cluster against r²SCAN+rVV10": {"on_each_member's_sign": {"agree": 2, "disagree": 0}, "on_each_pair's_order": {"agree": 0, "disagree": 0, "too_close_to_tell": 1}, "mean_difference": 0.165, "mean_absolute_difference_as_percent_of_the_mean_size": 8.7, "mean_absolute_difference_in_changes_between_members_as_percent_of_their_mean_size": 118.2}}}, {"quantity": "the largest rise on the whole way from the reactants to the products, any desorption included, in eV", "methods_and_checks": [{"for": ["HF", "H₂O"], "about": "Plane-wave PAW DFT on slabs in VASP 6.6.1, with no zero-point terms. A learned potential proposed the structures, r²SCAN+rVV10 converged them, and any other method is a single point on those. Where 17 saddles from the same search were set against experiments, mostly for small molecules on silicon and metals, r²SCAN+rVV10's energy from the gas was off by 0.38 eV on average (70% of their mean size), and too low in 16. Against seven measured activation energies of eliminations from silanes, halodisilanes and germanes in the gas, r²SCAN+rVV10 with zero-point terms was off by 0.18 eV on average (8%), and missed our mark on the changes between like reactions (0.28 eV off, or about 100% of their mean size). On those molecules ωB97M-V (7%) and CCSD(T) (5%) met our marks. The highest step of one atom's removal didn't predict the measured activation energies of eight whole etches of Si and SiO₂, and missed our mark. Three of those, all by halogens or their atoms, had a stage for which no path to a stable product was found, and the other five were off by 0.8 eV on average (about 80%). These checks, and any counts of repeated searches, are from calculations in our DFT code, another code. The quickest 26 of 28 steps that were searched afresh in both codes had the same sort of outcome, though in one a search found only a part of the path. Their r²SCAN+rVV10 barriers and other energies differed by a mean 0.018 eV (under 2%), and by at most 0.05 eV but for two reaction energies (0.13 and 0.28 eV), whose searches probably found different products. The other 2 weren't compared. RPBE has no dispersion term, so can put a state that dispersion binds, as it does a large adsorbed molecule, far too high. The methods' agreement is therefore also counted without it. A value “on a cluster” is a hybrid's on the slab, corrected to the named method on a cluster that is cut from it, and so isn't independent of that hybrid's."}, {"for": ["H₂O₂"], "about": "Plane-wave PAW DFT on slabs in VASP 6.6.1, with no zero-point terms. A learned potential proposed the structures, r²SCAN+rVV10 converged them, and any other method is a single point on those. Where 17 saddles from the same search were set against experiments, mostly for small molecules on silicon and metals, r²SCAN+rVV10's energy from the gas was off by 0.38 eV on average (70% of their mean size), and too low in 16. Against seven measured activation energies of eliminations from silanes, halodisilanes and germanes in the gas, r²SCAN+rVV10 with zero-point terms was off by 0.18 eV on average (8%), and missed our mark on the changes between like reactions (0.28 eV off, or about 100% of their mean size). On those molecules ωB97M-V (7%) and CCSD(T) (5%) met our marks. The highest step of one atom's removal didn't predict the measured activation energies of eight whole etches of Si and SiO₂, and missed our mark. Three of those, all by halogens or their atoms, had a stage for which no path to a stable product was found, and the other five were off by 0.8 eV on average (about 80%). These checks, and any counts of repeated searches, are from calculations in our DFT code, another code. The quickest 26 of 28 steps that were searched afresh in both codes had the same sort of outcome, though in one a search found only a part of the path. Their r²SCAN+rVV10 barriers and other energies differed by a mean 0.018 eV (under 2%), and by at most 0.05 eV but for two reaction energies (0.13 and 0.28 eV), whose searches probably found different products. The other 2 weren't compared. RPBE has no dispersion term, so can put a state that dispersion binds, as it does a large adsorbed molecule, far too high. The methods' agreement is therefore also counted without it."}], "members": [{"member": "HF", "r²SCAN+rVV10": 1.84, "CCSD(T) on a cluster": 2.22, "HSE06-D3(BJ)": 2.09, "rev-vdW-DF2": 1.77, "RPBE": 2.01, "ωB97M-V on a cluster": 2.07}, {"member": "H₂O", "r²SCAN+rVV10": 1.95, "CCSD(T) on a cluster": 2.18, "HSE06-D3(BJ)": 2.07, "rev-vdW-DF2": 1.94, "RPBE": 2.21, "ωB97M-V on a cluster": 2.05}, {"member": "H₂O₂", "note": "No path was found. A search for the etchant's first reaction there has a record of its own."}], "agreement": {"margin": 0.03, "all methods but CCSD(T) on a cluster and RPBE and ωB97M-V on a cluster": {"on_each_member's_sign": {"agree": 2, "disagree": 0}, "on_each_pair's_order": {"agree": 0, "disagree": 0, "too_close_to_tell": 1}}, "all methods": {"on_each_member's_sign": {"agree": 2, "disagree": 0}, "on_each_pair's_order": {"agree": 0, "disagree": 1}}, "HSE06-D3(BJ) against r²SCAN+rVV10": {"on_each_member's_sign": {"agree": 2, "disagree": 0}, "on_each_pair's_order": {"agree": 0, "disagree": 0, "too_close_to_tell": 1}, "mean_difference": 0.185, "mean_absolute_difference_as_percent_of_the_mean_size": 9.8, "mean_absolute_difference_in_changes_between_members_as_percent_of_their_mean_size": 118.2}, "rev-vdW-DF2 against r²SCAN+rVV10": {"on_each_member's_sign": {"agree": 2, "disagree": 0}, "on_each_pair's_order": {"agree": 1, "disagree": 0}, "mean_difference": -0.04, "mean_absolute_difference_as_percent_of_the_mean_size": 2.1, "mean_absolute_difference_in_changes_between_members_as_percent_of_their_mean_size": 54.5}, "CCSD(T) on a cluster against r²SCAN+rVV10": {"on_each_member's_sign": {"agree": 2, "disagree": 0}, "on_each_pair's_order": {"agree": 0, "disagree": 1}, "mean_difference": 0.305, "mean_absolute_difference_as_percent_of_the_mean_size": 16.1, "mean_absolute_difference_in_changes_between_members_as_percent_of_their_mean_size": 136.4}, "RPBE against r²SCAN+rVV10": {"on_each_member's_sign": {"agree": 2, "disagree": 0}, "on_each_pair's_order": {"agree": 1, "disagree": 0}, "mean_difference": 0.215, "mean_absolute_difference_as_percent_of_the_mean_size": 11.3, "mean_absolute_difference_in_changes_between_members_as_percent_of_their_mean_size": 81.8}, "ωB97M-V on a cluster against r²SCAN+rVV10": {"on_each_member's_sign": {"agree": 2, "disagree": 0}, "on_each_pair's_order": {"agree": 0, "disagree": 0, "too_close_to_tell": 1}, "mean_difference": 0.165, "mean_absolute_difference_as_percent_of_the_mean_size": 8.7, "mean_absolute_difference_in_changes_between_members_as_percent_of_their_mean_size": 118.2}}}, {"quantity": "the saddle's energy from the gas, in eV", "methods_and_checks": [{"for": ["HF", "H₂O"], "about": "Plane-wave PAW DFT on slabs in VASP 6.6.1, with no zero-point terms. A learned potential proposed the structures, r²SCAN+rVV10 converged them, and any other method is a single point on those. Where 17 saddles from the same search were set against experiments, mostly for small molecules on silicon and metals, r²SCAN+rVV10's energy from the gas was off by 0.38 eV on average (70% of their mean size), and too low in 16. Against seven measured activation energies of eliminations from silanes, halodisilanes and germanes in the gas, r²SCAN+rVV10 with zero-point terms was off by 0.18 eV on average (8%), and missed our mark on the changes between like reactions (0.28 eV off, or about 100% of their mean size). On those molecules ωB97M-V (7%) and CCSD(T) (5%) met our marks. The highest step of one atom's removal didn't predict the measured activation energies of eight whole etches of Si and SiO₂, and missed our mark. Three of those, all by halogens or their atoms, had a stage for which no path to a stable product was found, and the other five were off by 0.8 eV on average (about 80%). These checks, and any counts of repeated searches, are from calculations in our DFT code, another code. The quickest 26 of 28 steps that were searched afresh in both codes had the same sort of outcome, though in one a search found only a part of the path. Their r²SCAN+rVV10 barriers and other energies differed by a mean 0.018 eV (under 2%), and by at most 0.05 eV but for two reaction energies (0.13 and 0.28 eV), whose searches probably found different products. The other 2 weren't compared. RPBE has no dispersion term, so can put a state that dispersion binds, as it does a large adsorbed molecule, far too high. The methods' agreement is therefore also counted without it. A value “on a cluster” is a hybrid's on the slab, corrected to the named method on a cluster that is cut from it, and so isn't independent of that hybrid's."}, {"for": ["H₂O₂"], "about": "Plane-wave PAW DFT on slabs in VASP 6.6.1, with no zero-point terms. A learned potential proposed the structures, r²SCAN+rVV10 converged them, and any other method is a single point on those. Where 17 saddles from the same search were set against experiments, mostly for small molecules on silicon and metals, r²SCAN+rVV10's energy from the gas was off by 0.38 eV on average (70% of their mean size), and too low in 16. Against seven measured activation energies of eliminations from silanes, halodisilanes and germanes in the gas, r²SCAN+rVV10 with zero-point terms was off by 0.18 eV on average (8%), and missed our mark on the changes between like reactions (0.28 eV off, or about 100% of their mean size). On those molecules ωB97M-V (7%) and CCSD(T) (5%) met our marks. The highest step of one atom's removal didn't predict the measured activation energies of eight whole etches of Si and SiO₂, and missed our mark. Three of those, all by halogens or their atoms, had a stage for which no path to a stable product was found, and the other five were off by 0.8 eV on average (about 80%). These checks, and any counts of repeated searches, are from calculations in our DFT code, another code. The quickest 26 of 28 steps that were searched afresh in both codes had the same sort of outcome, though in one a search found only a part of the path. Their r²SCAN+rVV10 barriers and other energies differed by a mean 0.018 eV (under 2%), and by at most 0.05 eV but for two reaction energies (0.13 and 0.28 eV), whose searches probably found different products. The other 2 weren't compared. RPBE has no dispersion term, so can put a state that dispersion binds, as it does a large adsorbed molecule, far too high. The methods' agreement is therefore also counted without it."}], "members": [{"member": "HF", "r²SCAN+rVV10": 1.4, "CCSD(T) on a cluster": 1.83, "HSE06-D3(BJ)": 1.67, "rev-vdW-DF2": 1.35, "RPBE": 1.79, "ωB97M-V on a cluster": 1.67}, {"member": "H₂O", "r²SCAN+rVV10": 1.49, "CCSD(T) on a cluster": 1.79, "HSE06-D3(BJ)": 1.62, "rev-vdW-DF2": 1.5, "RPBE": 2.04, "ωB97M-V on a cluster": 1.64}, {"member": "H₂O₂", "note": "No path was found. A search for the etchant's first reaction there has a record of its own."}], "agreement": {"margin": 0.03, "all methods but CCSD(T) on a cluster and RPBE and ωB97M-V on a cluster": {"on_each_member's_sign": {"agree": 2, "disagree": 0}, "on_each_pair's_order": {"agree": 0, "disagree": 1}}, "all methods": {"on_each_member's_sign": {"agree": 2, "disagree": 0}, "on_each_pair's_order": {"agree": 0, "disagree": 1}}, "HSE06-D3(BJ) against r²SCAN+rVV10": {"on_each_member's_sign": {"agree": 2, "disagree": 0}, "on_each_pair's_order": {"agree": 0, "disagree": 1}, "mean_difference": 0.2, "mean_absolute_difference_as_percent_of_the_mean_size": 13.8, "mean_absolute_difference_in_changes_between_members_as_percent_of_their_mean_size": 155.6}, "rev-vdW-DF2 against r²SCAN+rVV10": {"on_each_member's_sign": {"agree": 2, "disagree": 0}, "on_each_pair's_order": {"agree": 1, "disagree": 0}, "mean_difference": -0.02, "mean_absolute_difference_as_percent_of_the_mean_size": 2.1, "mean_absolute_difference_in_changes_between_members_as_percent_of_their_mean_size": 66.7}, "CCSD(T) on a cluster against r²SCAN+rVV10": {"on_each_member's_sign": {"agree": 2, "disagree": 0}, "on_each_pair's_order": {"agree": 0, "disagree": 1}, "mean_difference": 0.365, "mean_absolute_difference_as_percent_of_the_mean_size": 25.3, "mean_absolute_difference_in_changes_between_members_as_percent_of_their_mean_size": 144.4}, "RPBE against r²SCAN+rVV10": {"on_each_member's_sign": {"agree": 2, "disagree": 0}, "on_each_pair's_order": {"agree": 1, "disagree": 0}, "mean_difference": 0.47, "mean_absolute_difference_as_percent_of_the_mean_size": 32.5, "mean_absolute_difference_in_changes_between_members_as_percent_of_their_mean_size": 177.8}, "ωB97M-V on a cluster against r²SCAN+rVV10": {"on_each_member's_sign": {"agree": 2, "disagree": 0}, "on_each_pair's_order": {"agree": 0, "disagree": 0, "too_close_to_tell": 1}, "mean_difference": 0.21, "mean_absolute_difference_as_percent_of_the_mean_size": 14.5, "mean_absolute_difference_in_changes_between_members_as_percent_of_their_mean_size": 133.3}}}, {"quantity": "the adsorption energy, in eV", "methods_and_checks": ["Plane-wave PAW DFT on slabs in VASP 6.6.1, with no zero-point terms. A learned potential proposed the structures, r²SCAN+rVV10 converged them, and any other method is a single point on those. Where 17 saddles from the same search were set against experiments, mostly for small molecules on silicon and metals, r²SCAN+rVV10's energy from the gas was off by 0.38 eV on average (70% of their mean size), and too low in 16. Against seven measured activation energies of eliminations from silanes, halodisilanes and germanes in the gas, r²SCAN+rVV10 with zero-point terms was off by 0.18 eV on average (8%), and missed our mark on the changes between like reactions (0.28 eV off, or about 100% of their mean size). On those molecules ωB97M-V (7%) and CCSD(T) (5%) met our marks. The highest step of one atom's removal didn't predict the measured activation energies of eight whole etches of Si and SiO₂, and missed our mark. Three of those, all by halogens or their atoms, had a stage for which no path to a stable product was found, and the other five were off by 0.8 eV on average (about 80%). These checks, and any counts of repeated searches, are from calculations in our DFT code, another code. The quickest 26 of 28 steps that were searched afresh in both codes had the same sort of outcome, though in one a search found only a part of the path. Their r²SCAN+rVV10 barriers and other energies differed by a mean 0.018 eV (under 2%), and by at most 0.05 eV but for two reaction energies (0.13 and 0.28 eV), whose searches probably found different products. The other 2 weren't compared. RPBE has no dispersion term, so can put a state that dispersion binds, as it does a large adsorbed molecule, far too high. The methods' agreement is therefore also counted without it. A value “on a cluster” is a hybrid's on the slab, corrected to the named method on a cluster that is cut from it, and so isn't independent of that hybrid's."], "members": [{"member": "HF", "r²SCAN+rVV10": -0.44, "CCSD(T) on a cluster": -0.39, "HSE06-D3(BJ)": -0.43, "rev-vdW-DF2": -0.42, "RPBE": -0.22, "ωB97M-V on a cluster": -0.41}, {"member": "H₂O", "r²SCAN+rVV10": -0.46, "CCSD(T) on a cluster": -0.39, "HSE06-D3(BJ)": -0.44, "rev-vdW-DF2": -0.44, "RPBE": -0.16, "ωB97M-V on a cluster": -0.4}], "agreement": {"margin": 0.03, "all methods but CCSD(T) on a cluster and RPBE and ωB97M-V on a cluster": {"on_each_member's_sign": {"agree": 2, "disagree": 0}, "on_each_pair's_order": {"agree": 0, "disagree": 0, "too_close_to_tell": 1}}, "all methods": {"on_each_member's_sign": {"agree": 2, "disagree": 0}, "on_each_pair's_order": {"agree": 0, "disagree": 0, "too_close_to_tell": 1}}, "HSE06-D3(BJ) against r²SCAN+rVV10": {"on_each_member's_sign": {"agree": 2, "disagree": 0}, "on_each_pair's_order": {"agree": 0, "disagree": 0, "too_close_to_tell": 1}, "mean_difference": 0.015, "mean_absolute_difference_as_percent_of_the_mean_size": 3.3, "mean_absolute_difference_in_changes_between_members_as_percent_of_their_mean_size": null}, "rev-vdW-DF2 against r²SCAN+rVV10": {"on_each_member's_sign": {"agree": 2, "disagree": 0}, "on_each_pair's_order": {"agree": 0, "disagree": 0, "too_close_to_tell": 1}, "mean_difference": 0.02, "mean_absolute_difference_as_percent_of_the_mean_size": 4.4, "mean_absolute_difference_in_changes_between_members_as_percent_of_their_mean_size": null}, "CCSD(T) on a cluster against r²SCAN+rVV10": {"on_each_member's_sign": {"agree": 2, "disagree": 0}, "on_each_pair's_order": {"agree": 0, "disagree": 0, "too_close_to_tell": 1}, "mean_difference": 0.06, "mean_absolute_difference_as_percent_of_the_mean_size": 13.3, "mean_absolute_difference_in_changes_between_members_as_percent_of_their_mean_size": null}, "RPBE against r²SCAN+rVV10": {"on_each_member's_sign": {"agree": 2, "disagree": 0}, "on_each_pair's_order": {"agree": 0, "disagree": 0, "too_close_to_tell": 1}, "mean_difference": 0.26, "mean_absolute_difference_as_percent_of_the_mean_size": 57.8, "mean_absolute_difference_in_changes_between_members_as_percent_of_their_mean_size": null}, "ωB97M-V on a cluster against r²SCAN+rVV10": {"on_each_member's_sign": {"agree": 2, "disagree": 0}, "on_each_pair's_order": {"agree": 0, "disagree": 0, "too_close_to_tell": 1}, "mean_difference": 0.045, "mean_absolute_difference_as_percent_of_the_mean_size": 10.0, "mean_absolute_difference_in_changes_between_members_as_percent_of_their_mean_size": null}}}, {"quantity": "the reaction energy, in eV", "methods_and_checks": [{"for": ["HF", "H₂O"], "about": "Plane-wave PAW DFT on slabs in VASP 6.6.1, with no zero-point terms. A learned potential proposed the structures, r²SCAN+rVV10 converged them, and any other method is a single point on those. Where 17 saddles from the same search were set against experiments, mostly for small molecules on silicon and metals, r²SCAN+rVV10's energy from the gas was off by 0.38 eV on average (70% of their mean size), and too low in 16. Against seven measured activation energies of eliminations from silanes, halodisilanes and germanes in the gas, r²SCAN+rVV10 with zero-point terms was off by 0.18 eV on average (8%), and missed our mark on the changes between like reactions (0.28 eV off, or about 100% of their mean size). On those molecules ωB97M-V (7%) and CCSD(T) (5%) met our marks. The highest step of one atom's removal didn't predict the measured activation energies of eight whole etches of Si and SiO₂, and missed our mark. Three of those, all by halogens or their atoms, had a stage for which no path to a stable product was found, and the other five were off by 0.8 eV on average (about 80%). These checks, and any counts of repeated searches, are from calculations in our DFT code, another code. The quickest 26 of 28 steps that were searched afresh in both codes had the same sort of outcome, though in one a search found only a part of the path. Their r²SCAN+rVV10 barriers and other energies differed by a mean 0.018 eV (under 2%), and by at most 0.05 eV but for two reaction energies (0.13 and 0.28 eV), whose searches probably found different products. The other 2 weren't compared. RPBE has no dispersion term, so can put a state that dispersion binds, as it does a large adsorbed molecule, far too high. The methods' agreement is therefore also counted without it. A value “on a cluster” is a hybrid's on the slab, corrected to the named method on a cluster that is cut from it, and so isn't independent of that hybrid's."}, {"for": ["H₂O₂"], "about": "Plane-wave PAW DFT on slabs in VASP 6.6.1, with no zero-point terms. A learned potential proposed the structures, r²SCAN+rVV10 converged them, and any other method is a single point on those. Where 17 saddles from the same search were set against experiments, mostly for small molecules on silicon and metals, r²SCAN+rVV10's energy from the gas was off by 0.38 eV on average (70% of their mean size), and too low in 16. Against seven measured activation energies of eliminations from silanes, halodisilanes and germanes in the gas, r²SCAN+rVV10 with zero-point terms was off by 0.18 eV on average (8%), and missed our mark on the changes between like reactions (0.28 eV off, or about 100% of their mean size). On those molecules ωB97M-V (7%) and CCSD(T) (5%) met our marks. The highest step of one atom's removal didn't predict the measured activation energies of eight whole etches of Si and SiO₂, and missed our mark. Three of those, all by halogens or their atoms, had a stage for which no path to a stable product was found, and the other five were off by 0.8 eV on average (about 80%). These checks, and any counts of repeated searches, are from calculations in our DFT code, another code. The quickest 26 of 28 steps that were searched afresh in both codes had the same sort of outcome, though in one a search found only a part of the path. Their r²SCAN+rVV10 barriers and other energies differed by a mean 0.018 eV (under 2%), and by at most 0.05 eV but for two reaction energies (0.13 and 0.28 eV), whose searches probably found different products. The other 2 weren't compared. RPBE has no dispersion term, so can put a state that dispersion binds, as it does a large adsorbed molecule, far too high. The methods' agreement is therefore also counted without it."}], "members": [{"member": "HF", "note": "It's to the lowest product found. The path's own is -0.56 eV in r²SCAN+rVV10. ", "r²SCAN+rVV10": -0.67, "HSE06-D3(BJ)": -0.46, "rev-vdW-DF2": -0.55, "RPBE": -0.08}, {"member": "H₂O", "r²SCAN+rVV10": -0.19, "CCSD(T) on a cluster": -0.12, "HSE06-D3(BJ)": -0.03, "rev-vdW-DF2": -0.1, "RPBE": 0.46, "ωB97M-V on a cluster": -0.23}, {"member": "H₂O₂", "note": "Its own record lists a doubt. A search for the etchant's first reaction there has a record of its own.", "r²SCAN+rVV10": -3.84, "HSE06-D3(BJ)": -3.64, "rev-vdW-DF2": -3.52, "RPBE": -2.54}], "agreement": {"margin": 0.03, "all methods but RPBE and CCSD(T) on a cluster and ωB97M-V on a cluster": {"on_each_member's_sign": {"agree": 2, "disagree": 0, "too_close_to_tell": 1}, "on_each_pair's_order": {"agree": 3, "disagree": 0}}, "all methods": {"on_each_member's_sign": {"agree": 2, "disagree": 1}, "on_each_pair's_order": {"agree": 3, "disagree": 0}}, "HSE06-D3(BJ) against r²SCAN+rVV10": {"on_each_member's_sign": {"agree": 2, "disagree": 0, "too_close_to_tell": 1}, "on_each_pair's_order": {"agree": 3, "disagree": 0}, "mean_difference": 0.19, "mean_absolute_difference_as_percent_of_the_mean_size": 12.1, "mean_absolute_difference_in_changes_between_members_as_percent_of_their_mean_size": 1.4}, "rev-vdW-DF2 against r²SCAN+rVV10": {"on_each_member's_sign": {"agree": 3, "disagree": 0}, "on_each_pair's_order": {"agree": 3, "disagree": 0}, "mean_difference": 0.177, "mean_absolute_difference_as_percent_of_the_mean_size": 11.3, "mean_absolute_difference_in_changes_between_members_as_percent_of_their_mean_size": 6.3}, "RPBE against r²SCAN+rVV10": {"on_each_member's_sign": {"agree": 2, "disagree": 1}, "on_each_pair's_order": {"agree": 3, "disagree": 0}, "mean_difference": 0.847, "mean_absolute_difference_as_percent_of_the_mean_size": 54.0, "mean_absolute_difference_in_changes_between_members_as_percent_of_their_mean_size": 19.5}}}]}